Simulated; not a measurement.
{"material": "amorphous Si₅₅B₃₈K₇ oxide", "family": "silicate glasses and oxynitrides", "design": {"base": "Si", "second": "B", "second_percent": 38, "third": "K", "third_percent": 7, "fourth": null, "fourth_percent": 0, "nitrogen": 0}, "nominal_atomic_percent": {"B": 14.05, "K": 2.59, "O": 63.03, "Si": 20.33}, "method": "One cell of this glass, which learned potentials quenched from the melt and DFT then relaxed. One cell's values scatter about the glass's. Springs kept the hot anions from pairing. So fast a quench leaves more disorder than a real glass has, and the composition may really crystallise or unmix. VASP then calculated the cells in r²SCAN+rVV10 at one k-point, without spin. A cell counts as relaxed if no force is over 0.15 eV/Å. A learned potential proposes how the ions follow a strain or a field, and directions in which it slides are pinned. That can leave one cell's modulus a fifth too high. The moduli are Voigt's averages, an upper bound. Neighbours are counted within 1.32 times the cation's usual distance to its three nearest anions, and their means are over the cations. The mean bond length averages each kind of bond's median. The formation energy is from the elements' crystals and molecules, whose runs had their own cutoff and k-meshes, with no correction. The electrons' responses are plain r²SCAN's. The spectrum is of independent electrons on a finer mesh, with the empty bands raised by HSE06's shift. Tauc's line is fitted where α is 30,000 to 200,000 per cm, and no gap is given where it ends well below the cells' lowest transitions. The index is at 633 nm, from ε∞ in a finite field, with that spectrum's dispersion.", "check_against_measurements": {"summary": "Against measurements on dense films and bulk glasses of oxides and oxynitrides, this method's mean error, and its root-mean-square error in a change, were: density 1% low and 5% (45 cases); Young's modulus 18% low and 21% (29 cases); index 1% high and 3% (34 cases); dielectric constant κ 3% low and 37% (76 cases); Tauc gap 13% low and 23% (31 cases, and 1 with no value). Over amorphous materials of all sorts, they were 1% high and 2% for 50 bond lengths, and 1% high and 13% for 53 coordination numbers. No formation energy or thermal conductivity was compared.", "properties": {"density": {"bar": "met", "least_change_taken_as_resolved": "12%"}, "Young's modulus": {"bar": "missed, with an error in a change of 21% (23% among films), against a bar of 11% and 64% for predicting no change", "least_change_taken_as_resolved": "26%"}, "refractive index": {"bar": "missed, with an error in a change of 4.1% among films, against a bar of 3.5% and 19% for predicting no change", "least_change_taken_as_resolved": "7%"}, "dielectric constant κ": {"bar": "missed, with an error in a change of 37% (45% among films), against a bar of 15% and 90% for predicting no change", "least_change_taken_as_resolved": "57%"}, "Tauc gap": {"bar": "missed, with an error in a change of 23%, against a bar of 9% and 39% for predicting no change", "least_change_taken_as_resolved": "26%"}, "mean bond length": {"bar": "missed, with an error in a change of 2.7% among films, against a bar of 2% and 22% for predicting no change", "least_change_taken_as_resolved": "4%"}, "mean coordination number": {"bar": "missed, with an error in a change of 13% (15% among films), against a bar of 10% and 69% for predicting no change", "least_change_taken_as_resolved": "17%"}}}, "atoms_in_the_cell": {"B": 13, "K": 3, "O": 61, "Si": 20}, "density_g_per_cm3": 2.007, "youngs_modulus_gpa": 35.59, "mean_coordination": 3.861, "mean_bond_length_angstrom": 1.721, "formation_energy_ev_per_atom": -2.789, "static_dielectric_constant": 3.905, "refractive_index": 1.439, "tauc_gap_ev": 7.753, "bulk_modulus_gpa": 24.265, "shear_modulus_gpa": 14.173, "electronic_dielectric_constant": 2.048, "hse06_gap_between_levels_at_gamma_ev": 5.612, "failures": [], "structure_from_the_learned_potential": {"cubic_cell_side_angstrom": 11.424, "positions_angstrom": {"B": [[3.213, 9.226, 2.645], [6.208, 3.404, 9.16], [9.155, 9.104, 4.539], [2.845, 11.364, 3.938], [1.327, 5.946, 10.64], [10.776, 10.392, 11.204], [0.965, 1.601, 3.466], [5.2, 10.703, 10.496], [8.863, 4.967, 5.71], [1.159, 3.713, 11.395], [8.981, 2.237, 2.457], [0.64, 10.772, 9.207], [6.618, 9.316, 0.471]], "K": [[6.584, 5.152, 0.435], [3.171, 2.893, 9.247], [2.375, 0.33, 0.721]], "O": [[2.583, 6.451, 7.885], [2.204, 1.141, 3.831], [9.81, 3.301, 2.173], [4.365, 7.899, 6.806], [8.472, 1.417, 1.492], [9.384, 10.406, 4.147], [0.412, 6.779, 10.058], [4.783, 7.144, 9.365], [9.658, 5.311, 9.338], [7.695, 2.581, 6.116], [7.637, 0.814, 7.914], [6.785, 7.346, 5.93], [10.232, 11.089, 0.801], [2.618, 10.415, 2.978], [4.36, 8.74, 3.217], [7.574, 3.773, 9.018], [8.547, 2.05, 3.733], [4.071, 10.949, 7.451], [2.572, 8.546, 1.648], [11.278, 5.321, 3.346], [5.689, 1.02, 6.051], [11.299, 0.759, 3.421], [3.757, 11.147, 4.888], [1.004, 8.132, 6.575], [3.91, 11.054, 10.083], [2.225, 6.211, 2.782], [5.334, 10.024, 0.213], [2.958, 8.94, 8.786], [9.964, 8.521, 5.499], [6.44, 8.663, 8.134], [0.494, 10.869, 10.576], [0.583, 7.878, 4.027], [9.679, 3.881, 5.407], [6.221, 6.723, 3.46], [8.556, 0.616, 10.418], [5.731, 2.691, 8.02], [10.022, 1.141, 5.638], [8.498, 5.286, 6.982], [7.255, 6.342, 9.125], [1.372, 4.625, 10.313], [9.96, 7.768, 8.531], [1.561, 5.868, 5.368], [0.088, 5.861, 7.569], [6.211, 11.057, 9.661], [8.549, 10.008, 8.729], [6.869, 8.384, 10.733], [4.464, 6.717, 1.532], [5.465, 3.666, 10.184], [6.5, 8.478, 1.624], [0.323, 10.369, 5.244], [1.608, 2.505, 11.376], [0.843, 2.911, 3.176], [7.668, 10.295, 0.705], [2.246, 6.479, 0.081], [11.14, 10.157, 8.429], [8.401, 5.727, 4.653], [5.856, 9.846, 5.84], [8.181, 8.364, 3.972], [0.446, 4.376, 0.995], [10.157, 9.292, 10.686], [1.771, 11.295, 8.645]], "Si": [[11.273, 3.964, 2.423], [3.684, 7.59, 8.25], [9.92, 9.271, 9.076], [8.653, 0.103, 0.559], [1.036, 6.301, 3.874], [7.736, 11.319, 9.219], [2.847, 6.941, 1.474], [1.345, 6.547, 6.828], [3.198, 10.538, 8.72], [10.759, 6.4, 8.904], [10.592, 11.386, 4.648], [4.845, 11.095, 6.05], [6.365, 7.664, 9.413], [8.224, 5.162, 8.578], [6.677, 1.793, 7.071], [7.433, 7.017, 4.5], [9.027, 2.397, 5.239], [5.407, 7.713, 2.45], [0.149, 8.747, 5.355], [5.881, 8.45, 6.643]]}}, "structure_relaxed_by_dft": {"cubic_cell_side_angstrom": 11.41, "positions_angstrom": {"B": [[3.232, 9.229, 2.624], [6.139, 3.375, 9.148], [9.156, 9.117, 4.546], [2.825, 11.353, 3.955], [1.35, 5.935, 10.596], [10.774, 10.35, 11.195], [0.982, 1.635, 3.451], [5.189, 10.696, 10.523], [8.849, 4.969, 5.724], [1.162, 3.704, 11.355], [9.004, 2.255, 2.449], [0.646, 10.725, 9.189], [6.626, 9.313, 0.486]], "K": [[6.519, 5.115, 0.406], [3.099, 2.783, 9.19], [2.38, 0.342, 0.736]], "O": [[2.563, 6.428, 7.893], [2.215, 1.159, 3.814], [9.826, 3.322, 2.165], [4.331, 7.885, 6.821], [8.494, 1.435, 1.485], [9.391, 10.417, 4.146], [0.406, 6.743, 10.017], [4.778, 7.121, 9.371], [9.643, 5.27, 9.317], [7.672, 2.567, 6.095], [7.592, 0.796, 7.893], [6.75, 7.316, 5.94], [10.236, 11.068, 0.797], [2.645, 10.422, 2.966], [4.371, 8.731, 3.204], [7.508, 3.768, 9.032], [8.57, 2.071, 3.728], [4.12, 10.9, 7.499], [2.593, 8.563, 1.612], [11.284, 5.347, 3.326], [5.657, 0.998, 6.013], [11.292, 0.801, 3.42], [3.642, 11.105, 4.981], [1.027, 8.136, 6.572], [3.897, 11.046, 10.101], [2.241, 6.232, 2.746], [5.321, 10.004, 0.248], [2.943, 8.912, 8.829], [9.983, 8.528, 5.493], [6.408, 8.659, 8.132], [0.517, 10.805, 10.562], [0.618, 7.899, 4.016], [9.672, 3.886, 5.433], [6.22, 6.713, 3.463], [8.566, 0.617, 10.395], [5.697, 2.677, 7.982], [10.027, 1.157, 5.645], [8.452, 5.27, 6.99], [7.252, 6.339, 9.141], [1.423, 4.611, 10.277], [9.92, 7.737, 8.512], [1.59, 5.878, 5.344], [0.067, 5.859, 7.516], [6.201, 11.062, 9.694], [8.522, 9.988, 8.721], [6.865, 8.397, 10.721], [4.481, 6.73, 1.5], [5.375, 3.603, 10.168], [6.533, 8.463, 1.632], [0.354, 10.385, 5.232], [1.554, 2.473, 11.347], [0.873, 2.944, 3.15], [7.663, 10.312, 0.714], [2.262, 6.497, 0.039], [11.116, 10.122, 8.416], [8.406, 5.739, 4.666], [5.82, 9.81, 5.811], [8.158, 8.38, 4.014], [0.466, 4.403, 0.964], [10.134, 9.261, 10.672], [1.772, 11.256, 8.615]], "Si": [[11.286, 3.994, 2.397], [3.664, 7.564, 8.272], [9.889, 9.239, 9.061], [8.664, 0.119, 0.555], [1.062, 6.323, 3.85], [7.718, 11.307, 9.213], [2.863, 6.955, 1.432], [1.348, 6.543, 6.809], [3.2, 10.508, 8.739], [10.73, 6.371, 8.869], [10.6, 11.398, 4.645], [4.812, 11.057, 6.056], [6.356, 7.659, 9.415], [8.19, 5.14, 8.583], [6.643, 1.775, 7.036], [7.422, 7.017, 4.514], [9.025, 2.404, 5.245], [5.424, 7.704, 2.443], [0.18, 8.762, 5.347], [5.849, 8.429, 6.642]]}}, "run_times": ["melt and quench on the learned potential PET-MAD-S 1.6 (with VASP's single points, to correct its pressure), 6 runs (97 to 102 atoms): 4,079 to 6,025 s each on 4 vCPUs (AMD EPYC, Intel Xeon).", "r²SCAN+rVV10 relaxation in VASP, 6 runs (97 to 102 atoms): 305 to 614 s each on 16 vCPUs (AMD EPYC, Intel Xeon).", "r²SCAN response to a field in VASP, 4 runs (97 to 102 atoms): 855 to 1,726 s each on 16 vCPUs (AMD EPYC, Intel Xeon).", "r²SCAN response to a field in VASP (again, by damped steps, as the Born charges had missed their sum rule), 3 runs (97 to 102 atoms): 949 to 1,409 s each on 16 vCPUs (AMD EPYC, Intel Xeon).", "r²SCAN+rVV10 force constants in VASP, 4 runs (97 to 102 atoms): 455 to 861 s each on 16 vCPUs (AMD EPYC).", "r²SCAN+rVV10 elastic constants in VASP, 6 runs (97 to 102 atoms): 693 to 1,044 s each on 16 vCPUs (AMD EPYC, Intel Xeon).", "HSE06 levels in VASP, 4 runs (97 to 102 atoms): 126 to 183 s each on 16 vCPUs (AMD EPYC, Intel Xeon).", "r²SCAN optical spectrum in VASP, 4 runs (97 to 102 atoms): 366 to 497 s each on 16 vCPUs (AMD EPYC, Intel Xeon)."]}